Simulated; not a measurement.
{"formula": "Li3GaF6", "space_group": "C2/c", "property": "effective masses", "method": {"name": "r²SCAN without spin–orbit coupling or phonons, as the bare bands' conductivity masses, averaged over each edge's carriers at 300 K", "program": "The DFT code and BoltzTraP2 26.3.1", "known_error": "We have no test on bands as narrow as its holes', whose masses depend strongly on the functional, and whose real carriers often hop as small polarons, while in our tests the electrons' masses of 12 semiconductors were 8% off HSE06's."}, "notes": ["A carrier's mass is the harmonic mean over directions.", "The distance to the next band is the least at one k-point, among the states within 0.1 eV of the edge.", "A density-of-states mass gives the effective density of states at 300 K, and can lie under the conductivity mass where a band isn't parabolic.", "Values are capped at 50 mₑ. A heavier mass is only rough, and the interpolation's noise can make it far too light.", "The remaining notes are on the crystal's structure and ground state.", "The gap of a halide in r²SCAN is typically 25 to 35% too narrow, by our tests."], "caution": "Some of these results are doubtful; see the notes after them.", "values": {"electron_mass_mₑ": 0.74, "electron_masses_by_direction_mₑ": {"at 9° from [101]": 0.77, "across that direction": 0.73}, "electron_density_of_states_mass_mₑ": 0.73, "effective_density_of_conduction_states_at_300_K_per_cm3": 1.6e+19, "conduction_bottom_at": "Γ", "distance_to_the_next_conduction_band_eV": 0.95, "hole_mass_mₑ": 42, "hole_masses_by_direction_mₑ": {"along c": 21, "along b": "over 50", "normal to the bc plane": "over 50"}, "hole_density_of_states_mass_mₑ": 18, "effective_density_of_valence_states_at_300_K_per_cm3": 1.8e+21, "valence_top_at": "Γ", "distance_to_the_next_valence_band_eV": 0.0}, "structure": {"cell": {"a": 14.233, "b": 8.539, "c": 9.915, "beta": 95.56}, "sites": [["Li", "4e", 0, 0.1861, 0.25], ["Li", "8f", 0.0205, 0.3477, 0.5335], ["Li", "8f", 0.1418, 0.1498, 0.77], ["Li", "8f", 0.1688, 0.2949, 0.0506], ["Li", "8f", 0.2029, 0.1419, 0.4317], ["Ga", "4a", 0, 0, 0], ["Ga", "8f", 0.1612, 0.4969, 0.2936], ["F", "8f", 0.0727, 0.0048, 0.1671], ["F", "8f", 0.0735, 0.1642, 0.4338], ["F", "8f", 0.077, 0.1627, 0.938], ["F", "8f", 0.08, 0.4924, 0.9333], ["F", "8f", 0.0917, 0.3398, 0.1946], ["F", "8f", 0.0987, 0.3419, 0.6921], ["F", "8f", 0.2313, 0.3396, 0.8863], ["F", "8f", 0.2389, 0.3451, 0.3907], ["F", "8f", 0.2501, 0.0219, 0.8405]], "relaxed_in": "r²SCAN", "starting_structure": "a measured one from the Crystallography Open Database"}, "ground_state": {"method": "r²SCAN", "program": "dft", "energy_above_hull_meV_per_atom": 0, "magnetic_order": "none"}, "notes_on_the_results": {"notes": ["Holes, whose edge lies at Γ: 21.2 mₑ along c, 71 along b and 100 normal to the bc plane, with a harmonic mean of 42.2. Their density-of-states mass, with all bands and valleys, is 17.5 mₑ. At the edge's own wavevector, the next band lies 0.07 eV lower. Among the states within 0.1 eV of the edge, that vertical distance falls to zero.", "A check of the slopes at some points suggests that the interpolation makes the holes about 9% too heavy."]}, "run_times": {"this_property": ["r²SCAN single point with band energies, 5 runs (60 atoms, 18 k-points): from 17 s (bands at 30 k-points) to 1.9 min (bands at 320 k-points) on 16 vCPUs (Intel Xeon), summing to 6.3 min.", "BoltzTraP2, band interpolation and Boltzmann transport (60 atoms, 20 bands, 340 irreducible k-points): 5 s on 4 vCPUs (AMD EPYC).", "Together these used 1.7 vCPU-hours."]}}